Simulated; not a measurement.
{"formula": "RbH3P2O6", "space_group": "P-1", "property": "relaxed structure and formation energy", "method": {"name": "r²SCAN", "program": "dft", "known_error": "On oxides and halides in our tests, it missed measured formation enthalpies by 0.07 eV per atom and volumes by 1% on average. Its competing phases and elements may have used one too. Put on one zero, their energies agreed within 0.13 meV per atom in nine of ten, but about one magnetic run in fifty ended in another state."}, "notes": ["The hull is built from a list of measured and predicted phases of these elements, in the same method. Most of those were relaxed by a learned potential and then loosely by DFT, which in a few left the potential's cell as it was.", "The formation energy leaves out zero-point energy, which matters with so much hydrogen.", "A label such as H1 counts that element's sites, in the structure's order.", "The formation energy is relative to bcc Rb, H₂ molecules, black P (measured enthalpies usually start from red P or else from white P, which lies higher) and O₂ molecules.", "Our list of phases has no other structure of this formula, so none was compared.", "The gap in r²SCAN is typically 20 to 30% too narrow, by our tests."], "values": {"formation_energy_eV_per_atom": -1.803, "energy_above_hull_meV_per_atom": 42, "cohesive_energy_eV_per_atom": 4.43, "band_gap_eV": 6.42, "gap_is_direct": false, "least_direct_gap_eV": 6.46, "density_g_per_cm3": 2.57, "volume_Å3_per_atom": 13.27, "magnetic_order": "none", "dimensions_of_bonding": 3, "is_polar": false, "nearest_neighbours_Å": {"H–O": 1.01, "P–O": 1.5, "Rb–O": 2.97}, "neighbours": {"Rb": "9 O at 2.97 to 3.32 Å [2 more O at 3.80 to 3.88 Å]", "H1": "1 O at 1.01 Å, facing 1 O at 1.57 Å (O–H···O 175°)", "H2": "1 O at 1.05 Å, facing 1 O at 1.43 Å (O–H···O 175°)", "H3": "2 O at 1.08 and 1.37 Å (178° apart)", "P1 and P2": "3 O at 1.50 to 1.58 Å and 1 P at 2.19 Å", "O1": "1 P at 1.50 Å and 2 Rb at 2.97 and 3.14 Å", "O2, O4 and O5": "1 H at 1.01 to 1.08 Å, 1 P at 1.55 to 1.58 Å and 1 Rb at 3.08 to 3.32 Å", "O3 and O6": "1 H at 1.37 to 1.43 Å, 1 P at 1.51 to 1.52 Å and 2 Rb at 3.11 to 3.16 Å"}, "lowest_mixture_of_other_formulas": [{"formula": "RbH5P2O8", "space_group": "C2/c", "share_of_atoms": 0.789, "formation_energy_eV_per_atom": -1.796, "structure_is_from": "the Materials Project"}, {"formula": "RbPO3", "space_group": "P2_1/c", "share_of_atoms": 0.165, "formation_energy_eV_per_atom": -2.446, "structure_is_from": "the Materials Project"}, {"formula": "P15H", "space_group": "P-1", "share_of_atoms": 0.035, "formation_energy_eV_per_atom": -0.017, "structure_is_by_analogy": true}, {"formula": "RbHP2O6", "space_group": "C2/c", "share_of_atoms": 0.011, "formation_energy_eV_per_atom": -2.17, "structure_is_by_analogy": true}], "energy_above_that_mixture_meV_per_atom": 42}, "structure": {"cell": {"a": 7.286, "b": 7.375, "c": 7.625, "alpha": 89.74, "beta": 64.16, "gamma": 62.88}, "sites": [["Rb", "2i", 0.0365, 0.3159, 0.2742], ["H", "2i", 0.1001, 0.8056, 0.2789], ["H", "2i", 0.3427, 0.2298, 0.8391], ["H", "2i", 0.4518, 0.7066, 0.6674], ["P", "2i", 0.3337, 0.0333, 0.63], ["P", "2i", 0.4657, 0.5672, 0.1461], ["O", "2i", 0.1326, 0.205, 0.6125], ["O", "2i", 0.2566, 0.8011, 0.2109], ["O", "2i", 0.3159, 0.4305, 0.8844], ["O", "2i", 0.3261, 0.8268, 0.6334], ["O", "2i", 0.3502, 0.0856, 0.8185], ["O", "2i", 0.3835, 0.447, 0.2943]], "relaxed_in": "r²SCAN", "before_relaxation": {"source": "a calculated one from the Materials Project", "space_group": "P-1", "cell": {"a": 7.325, "b": 7.539, "c": 7.855, "alpha": 88.13, "beta": 63.66, "gamma": 62.8}, "sites": [["Rb", "2i", 0.0311, 0.3068, 0.2727], ["H", "2i", 0.0863, 0.7979, 0.2736], ["H", "2i", 0.3498, 0.2155, 0.8269], ["H", "2i", 0.4864, 0.6753, 0.6784], ["P", "2i", 0.3388, 0.0219, 0.6279], ["P", "2i", 0.4651, 0.5727, 0.1385], ["O", "2i", 0.132, 0.196, 0.615], ["O", "2i", 0.251, 0.7934, 0.1962], ["O", "2i", 0.3176, 0.4237, 0.8902], ["O", "2i", 0.3382, 0.819, 0.6346], ["O", "2i", 0.3588, 0.0763, 0.8103], ["O", "2i", 0.3798, 0.4532, 0.2923]]}}, "notes_on_the_results": {"notes": ["DFT reaches this structure both by itself and after a learned potential has taken the relaxation's first steps. No distortion of lower symmetry was looked for, except any that an order of spins or orbitals brings, so the crystal may be unstable against one.", "No moments survive from a start with parallel spins.", "The band gap is indirect, from the zone-boundary point k = (0, 0, 0.5) to Γ. The least direct gap lies at a point near k = (0.06, 0.2, 0.21). Here k is in the reciprocal axes of the conventional cell."]}, "run_times": {"relaxation_and_ground_state": ["The learned potential PET-MAD, first guess at the structure, which DFT may not use (24 atoms): 21 s on 4 vCPUs (AMD EPYC).", "r²SCAN single point, 3 runs (24 atoms): from 7 s (36 k-points, spin-polarised) to 12 s (5×5×5 k-mesh) on 16 vCPUs (AMD EPYC), summing to 30 s.", "r²SCAN relaxation, 2 runs (24 atoms): 13 s (36 k-points, 7 steps) and 14 s (3×3×3 k-mesh, 10 steps) on 16 vCPUs (AMD EPYC).", "r²SCAN single point with band energies, 3 runs (24 atoms, 36 k-points): from 6 s (bands at 15 k-points) to 18 s (bands at 124 k-points) on 16 vCPUs (AMD EPYC), summing to 37 s.", "Together these used 26 vCPU-minutes."]}}